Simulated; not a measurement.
{"series": "Guests making the same hops into vacancies of amorphous Ru₇₀Ta₃₀, in which only the guest changes", "guest": "Au", "host": "amorphous Ru₇₀Ta₃₀", "what": "One Au atom on a site of Ru, hopping into a vacancy of that site's element beside it. A real glass needn't diffuse by vacancies, which can close up, above all when it's warm.", "method": "Plane-wave PAW DFT in our DFT code, in neutral cells at the host's own lattice, with a Gaussian smearing of 0.1 eV and no vibrational terms. r²SCAN relaxed the atoms to about 0.025 eV/Å, and ran climbing-image elastic bands to 0.06, at the one k-point (¼, ¼, ¼) and without the program's default test that a top has only one unstable direction. Its energies are single points with a search for lower electronic states, on a shifted 2×2×2 mesh, with a smooth cutoff centred on 510 eV, and are extrapolated to no smearing. PBEsol and RPBE have the same structures, scaled to the host's volume in that functional, with no relaxation or search of their own, so a very low barrier can come out negative. They start from r²SCAN's state, or for a foreign guest from V to Ni afresh, with a moment on it.", "search": "The learned potential PET-MAD-S 1.6 tried 24 random vacancies, each with up to three of its nearest like atoms. 16 stayed open at both ends of a hop with a barrier, and each took its easiest such hop. r²SCAN ran 12 of them for the host's own atom, and these are among those that it confirmed. So they aren't a fair sample of all its sites, and probably favour that atom over a guest. A guest starts from that atom's band. The potential also relaxed three bowed paths for it, and r²SCAN ran the lowest that went another way, if that was about as low. Other neighbours' hops, and the vacancy's way back round the guest, weren't tried.", "definitions": "The substitution energy is that of exchanging a host atom for the guest, with both elements as reservoirs. It and the binding count from any lower state to which the host relaxed once its atom was put back (host_settled_by_eV). A vacancy's formation energy is against its own element too. The binding is positive where the guest makes the vacancy cheaper to form. The barrier is the path's top over its start. The activation over the host's own atom is the guest's barrier, less that atom's on the same hop and less the binding. An element's reference is its crystal, relaxed in each functional: face-centred cubic Au; hexagonal close-packed Ru. A rate is (kT/h) exp(−barrier/kT), with that prefactor assumed, for a guest that is already at the start. It ignores the hop back, and so is no rate of diffusion. Neighbours lie within 0.45 Å of the sum of the two covalent radii. Charges and volumes are Bader's, and are null where the program warned of unstable basins at or beside the guest, and for Be, whose charges proved erratic. Moments are Hirshfeld's, and in a host that is otherwise no magnet a small one on the cell alone may be an artefact. atoms_near lists those within 3.6 Å of the guest, by their x, y and z from it in Å. band is at the one k-point, and gives each image's distance of the guest from its start in Å, and its energy in eV. Of the other bands, an unfinished one was usually stopped as too high, so its top is no saddle, and one to no well ends under 0.05 eV below its top. band's_warnings are the program's own codes. estimated_change_at_a_relaxed_volume_eV comes from the pressures and the bulk modulus, and isn't included in any value.", "lab_check": "This missed its check. In 14 cases in glasses of metals alone, changes between guests in the main method's mean activation over the host's own atom were set against those in measured activation energies of diffusion (Hahn et al., 1987; Dörner and Mehrer, 1991; Sharma et al., 1994; Faupel et al., 2003). They were off by a mean of 0.28 eV, or 99% of their measured size, and 3 of the 6 over 0.3 eV had the right sign. No barrier, binding, substitution energy or vacancy's energy was checked by itself.", "known_errors": "Sites differ, and one guest's barriers in one host scatter by a median 60% of their mean. A missed path leaves a barrier too high. Twice as many bowed paths from another seed moved 48 barriers by a mean of 0.000 eV (0.0% of their mean size). Going from the one k-point to the mesh moved 1309 barriers of voids and vacancies by a mean of 0.05 eV (5% of their mean size), and a 3×3×3 mesh then moved 16 voids' barriers by a mean of 0.02 eV (1% of their mean size). VASP's r²SCAN, on the same structures, differed from 23 barriers by a mean of 0.005 eV (0.5% of their mean size). The test of a top's order left 13 voids' barriers unchanged, 12 of them in metallic glasses. Three more, in trial cells of nitrides, gave no comparison, as the repeat found a lower start. No larger cell was tried.", "the_host": {"cells": "3 periodic cells with no surface, chosen from four or five for a low energy and no strong Bragg peak, though so small a cell can be partly ordered or demixed. Learned potentials quenched them from the melt (NEP89, under 1 GPa, at about 100 K/ps; PET-MAD-S 1.6 at about 60 K/ps). The learned PET-MAD-S 1.6 annealed each briefly and kept whichever of 460 or more local disturbances, swaps of unlike atoms among them, lowered it, and r²SCAN relaxed it to about zero stress. Such a glass can still settle further, and a deposited film can be more porous, less pure or crystalline.", "atoms_in_a_cell": {"Ru": 70, "Ta": 30}, "in_r²SCAN_without_spin": {"density_g_cm3": 13.65, "one_cell's_rough_bulk_modulus_GPa": 280, "states_at_the_Fermi_level_per_eV_and_atom": 0.82, "mean_Bader_charges_e": {"Ru": -0.55, "Ta": 1.28}}}, "over_the_hops": {"on_Ru_sites": {"substitution_energy_eV": {"count": 4, "mean": {"r²SCAN": 0.81, "PBEsol": 0.68, "RPBE": 0.79}, "r²SCAN's_range": [0.54, 1.18], "r²SCAN's_standard_error": 0.13, "methods'_agreement_beyond_0.05_eV": {"on_each_member's_sign": {"agree": 4, "disagree": 0}, "on_each_pair's_order": {"agree": 6, "disagree": 0}}}, "binding_to_the_vacancy_eV": {"count": 2, "mean": {"r²SCAN": 0.28, "PBEsol": 0.3, "RPBE": 0.27}, "r²SCAN's_range": [0.17, 0.39], "r²SCAN's_standard_error": 0.11, "methods'_agreement_beyond_0.05_eV": {"on_each_member's_sign": {"agree": 2, "disagree": 0}, "on_each_pair's_order": {"agree": 1, "disagree": 0}}}, "barrier_eV": {"count": 2, "mean": {"r²SCAN": 0.2, "PBEsol": 0.17, "RPBE": 0.15}, "r²SCAN's_range": [0.11, 0.3], "r²SCAN's_standard_error": 0.09, "methods'_agreement_beyond_0.05_eV": {"on_each_member's_sign": {"agree": 2, "disagree": 0}, "on_each_pair's_order": {"agree": 1, "disagree": 0}}}, "activation_over_the_host's_own_atom_eV": {"count": 2, "mean": {"r²SCAN": -0.63, "PBEsol": -0.59, "RPBE": -0.59}, "r²SCAN's_range": [-0.81, -0.45], "r²SCAN's_standard_error": 0.18, "methods'_agreement_beyond_0.05_eV": {"on_each_member's_sign": {"agree": 2, "disagree": 0}, "on_each_pair's_order": {"agree": 1, "disagree": 0}}}}}, "hops": [{"hop": 1, "cell": 1, "between_sites_of": "Ru", "no_barrier": "The guest hardly rests at its start, as its path rises by under 0.05 eV, on the band or in the single points.", "no_binding": "The pair falls from its start with hardly any barrier, so that is no resting place.", "substitution_energy_eV": {"r²SCAN": 0.81, "PBEsol": 0.68, "RPBE": 0.8}, "barrier_of_the_host's_own_atom_eV": {"r²SCAN": 0.1, "PBEsol": 0.12, "RPBE": 0.08}, "vacancy's_formation_energy_with_no_guest_eV": {"r²SCAN": 2.26, "PBEsol": 2.39, "RPBE": 2.13}, "in_r²SCAN": {"with_no_vacancy": {"distance_from_the_site_Å": 0.1, "neighbours": {"Ru": {"count": 7, "shortest_Å": 2.59, "mean_Å": 2.74}, "Ta": {"count": 4, "shortest_Å": 2.69, "mean_Å": 2.85}}, "charge_e": -0.85, "volume_Å³": 18.0, "moment_μB": 0.0}, "at_the_start": {"neighbours": {"Ru": {"count": 6, "shortest_Å": 2.61, "mean_Å": 2.86}, "Ta": {"count": 5, "shortest_Å": 2.85, "mean_Å": 2.95}}, "charge_e": -0.85, "volume_Å³": 20.4, "moment_μB": 0.0, "atoms_near": "Ru 2.57 -0.42 -0.13; Ru -2.13 1.33 0.74; Ru -2.44 -0.15 -1.29; Ta -2.01 -1.59 1.23; Ta 1.43 2.48 -0.60; Ta 0.31 -2.88 -0.54; Ru -0.58 1.95 -2.13; Ta -0.43 -0.91 -2.81; Ru -0.61 0.63 2.87; Ta 1.85 1.25 2.04; Ru 2.08 0.64 -2.39; Ru 1.93 -1.97 -2.27"}}}, {"hop": 2, "cell": 1, "between_sites_of": "Ru", "barrier_eV": {"r²SCAN": 0.3, "PBEsol": 0.28, "RPBE": 0.24}, "end_over_start_eV": {"r²SCAN": 0.09, "PBEsol": -0.02, "RPBE": 0.07}, "substitution_energy_eV": {"r²SCAN": 0.54, "PBEsol": 0.44, "RPBE": 0.53}, "binding_to_the_vacancy_eV": {"r²SCAN": 0.39, "PBEsol": 0.39, "RPBE": 0.37}, "activation_over_the_host's_own_atom_eV": {"r²SCAN": -0.81, "PBEsol": -0.71, "RPBE": -0.73}, "barrier_of_the_host's_own_atom_eV": {"r²SCAN": 0.73, "PBEsol": 0.59, "RPBE": 0.6}, "vacancy's_formation_energy_with_no_guest_eV": {"r²SCAN": 1.23, "PBEsol": 1.34, "RPBE": 1.17}, "log10_of_the_hop's_rate_per_s": {"100 °C": {"r²SCAN": 8.9, "PBEsol": 9.2, "RPBE": 9.6, "spread": 0.7}, "400 °C": {"r²SCAN": 10.9, "PBEsol": 11.1, "RPBE": 11.3, "spread": 0.4}}, "in_r²SCAN": {"with_no_vacancy": {"distance_from_the_site_Å": 0.1, "neighbours": {"Ru": {"count": 9, "shortest_Å": 2.68, "mean_Å": 2.87}, "Ta": {"count": 4, "shortest_Å": 2.7, "mean_Å": 2.91}}, "charge_e": -0.77, "volume_Å³": 18.1, "moment_μB": 0.0}, "at_the_start": {"neighbours": {"Ru": {"count": 8, "shortest_Å": 2.75, "mean_Å": 2.89}, "Ta": {"count": 4, "shortest_Å": 2.69, "mean_Å": 2.9}}, "charge_e": -0.78, "volume_Å³": 19.7, "moment_μB": 0.0, "atoms_near": "Ta -2.22 -0.98 -1.17; Ta 1.45 1.77 1.46; Ru -1.19 1.90 1.59; Ru 2.01 -1.66 0.88; Ru 1.80 -1.21 -1.74; Ru -2.28 -0.57 1.64; Ru 0.09 -2.80 -0.69; Ru -0.84 0.52 -2.77; Ru 2.93 0.67 -0.33; Ta -0.41 -2.33 1.94; Ta 1.44 1.57 -2.29; Ru 0.09 -0.07 3.14"}, "at_the_top": {"neighbours": {"Ru": {"count": 6, "shortest_Å": 2.71, "mean_Å": 2.95}, "Ta": {"count": 4, "shortest_Å": 2.68, "mean_Å": 2.9}}, "charge_e": -0.72, "volume_Å³": 20.5, "moment_μB": 0.0, "atoms_near": "Ta 1.69 0.83 1.90; Ru -0.55 -0.14 -2.65; Ru -0.92 1.26 2.23; Ta -1.91 -1.68 -1.01; Ru 1.90 -1.65 -1.53; Ta 1.69 1.02 -2.18; Ru -1.91 -1.32 1.88; Ru -2.96 0.79 0.74; Ru 3.20 0.23 -0.21; Ta -2.38 1.58 -1.50; Ru 2.39 -2.07 0.95; Ru 0.42 -3.32 -0.40; Ta 0.13 -2.71 2.28"}, "moving_most_across_the_top": "the guest", "at_the_end": {"neighbours": {"Ru": {"count": 8, "shortest_Å": 2.67, "mean_Å": 2.94}, "Ta": {"count": 4, "shortest_Å": 2.69, "mean_Å": 2.82}}, "charge_e": -0.82, "volume_Å³": 19.6, "moment_μB": 0.0}, "jump_Å": 1.68, "neighbours_left_behind": 6, "other_atoms_that_moved_over_1_Å": [], "band": [[0.0, 0.0], [0.0, 0.04], [0.1, 0.08], [0.1, 0.14], [0.3, 0.19], [0.7, 0.28], [1.1, 0.21], [1.4, 0.14], [1.7, 0.1], [1.7, 0.08], [1.7, 0.05]], "moved_with_spin": false, "rise_in_the_cell's_pressure_from_start_to_top_GPa": 0.01, "estimated_change_at_a_relaxed_volume_eV": {"barrier": 0.0}}}, {"hop": 3, "cell": 2, "between_sites_of": "Ru", "no_barrier": "The guest hardly rests at its start, as its path rises by under 0.05 eV, on the band or in the single points.", "no_binding": "The pair falls from its start with hardly any barrier, so that is no resting place.", "substitution_energy_eV": {"r²SCAN": 1.18, "PBEsol": 1.01, "RPBE": 1.11}, "barrier_of_the_host's_own_atom_eV": {"r²SCAN": 0.7, "PBEsol": 0.56, "RPBE": 0.57}, "vacancy's_formation_energy_with_no_guest_eV": {"r²SCAN": 2.41, "PBEsol": 2.62, "RPBE": 2.3}, "in_r²SCAN": {"with_no_vacancy": {"distance_from_the_site_Å": 0.2, "neighbours": {"Ru": {"count": 8, "shortest_Å": 2.6, "mean_Å": 2.67}, "Ta": {"count": 4, "shortest_Å": 2.63, "mean_Å": 3.13}}, "charge_e": -0.78, "volume_Å³": 17.4, "moment_μB": 0.0}, "at_the_start": {"neighbours": {"Ru": {"count": 8, "shortest_Å": 2.6, "mean_Å": 2.82}, "Ta": {"count": 3, "shortest_Å": 2.71, "mean_Å": 2.99}}, "charge_e": -0.7, "volume_Å³": 19.0, "moment_μB": 0.0, "atoms_near": "Ru -0.70 -2.12 -1.34; Ru -1.31 -0.67 2.18; Ru -0.14 2.03 1.73; Ta 1.62 2.04 -0.74; Ru 1.50 -0.78 -2.12; Ta -0.94 0.78 -2.51; Ru 1.34 -1.38 2.04; Ru 2.92 -0.29 0.12; Ru -0.87 2.73 -0.71; Ru 1.81 -2.70 -0.20; Ru -2.73 1.91 0.89; Ta -0.56 -3.26 1.07"}}}, {"hop": 4, "cell": 3, "between_sites_of": "Ru", "barrier_eV": {"r²SCAN": 0.11, "PBEsol": 0.06, "RPBE": 0.06}, "end_over_start_eV": {"r²SCAN": -1.11, "PBEsol": -1.14, "RPBE": -1.03}, "substitution_energy_eV": {"r²SCAN": 0.7, "PBEsol": 0.61, "RPBE": 0.7}, "binding_to_the_vacancy_eV": {"r²SCAN": 0.17, "PBEsol": 0.2, "RPBE": 0.18}, "activation_over_the_host's_own_atom_eV": {"r²SCAN": -0.45, "PBEsol": -0.47, "RPBE": -0.46}, "barrier_of_the_host's_own_atom_eV": {"r²SCAN": 0.39, "PBEsol": 0.33, "RPBE": 0.33}, "vacancy's_formation_energy_with_no_guest_eV": {"r²SCAN": 1.48, "PBEsol": 1.52, "RPBE": 1.36}, "log10_of_the_hop's_rate_per_s": {"100 °C": {"r²SCAN": 11.4, "PBEsol": 12.1, "RPBE": 12.1, "spread": 0.7}, "400 °C": {"r²SCAN": 12.3, "PBEsol": 12.7, "RPBE": 12.7, "spread": 0.4}}, "in_r²SCAN": {"with_no_vacancy": {"distance_from_the_site_Å": 0.2, "neighbours": {"Ru": {"count": 6, "shortest_Å": 2.64, "mean_Å": 2.71}, "Ta": {"count": 5, "shortest_Å": 2.58, "mean_Å": 2.82}}, "charge_e": -1.0, "volume_Å³": 18.2, "moment_μB": 0.0}, "at_the_start": {"neighbours": {"Ru": {"count": 5, "shortest_Å": 2.57, "mean_Å": 2.72}, "Ta": {"count": 5, "shortest_Å": 2.61, "mean_Å": 2.82}}, "charge_e": -1.01, "volume_Å³": 19.3, "moment_μB": 0.0, "atoms_near": "Ru -1.65 -1.82 -0.75; Ta -0.48 1.43 -2.13; Ru 2.52 -0.47 0.67; Ru -1.08 1.71 1.76; Ta 0.72 -0.08 2.63; Ru 0.63 -2.66 0.41; Ta 1.38 -1.64 -1.87; Ru 2.05 0.95 -1.86; Ta -2.79 0.91 0.04; Ta 1.24 2.68 0.25; Ru -1.52 3.19 -0.48"}, "at_the_top": {"neighbours": {"Ru": {"count": 5, "shortest_Å": 2.52, "mean_Å": 2.76}, "Ta": {"count": 5, "shortest_Å": 2.61, "mean_Å": 2.94}}, "charge_e": -0.94, "volume_Å³": 20.0, "moment_μB": 0.0, "atoms_near": "Ru -1.33 -1.46 -1.56; Ta 1.33 0.55 2.19; Ru 1.08 -2.41 -0.27; Ru -0.54 2.28 1.24; Ta -0.10 1.56 -2.29; Ta -2.42 1.41 -0.39; Ru 2.83 -0.01 0.07; Ru 0.21 -2.25 2.19; Ta 1.76 -1.09 -2.36; Ta -2.32 0.24 2.42; Ta 1.69 3.08 -0.25"}, "moving_most_across_the_top": "the guest", "at_the_end": {"neighbours": {"Ru": {"count": 5, "shortest_Å": 2.72, "mean_Å": 2.84}, "Ta": {"count": 5, "shortest_Å": 2.71, "mean_Å": 2.84}}, "charge_e": -1.01, "volume_Å³": 20.3, "moment_μB": 0.0}, "jump_Å": 2.78, "neighbours_left_behind": 5, "other_atoms_that_moved_over_1_Å": ["Ta 1.2"], "band": [[0.0, 0.0], [0.3, 0.08], [0.8, 0.13], [1.6, -0.15], [2.2, -0.64], [2.7, -1.04], [2.8, -1.18]], "moved_with_spin": false, "rise_in_the_cell's_pressure_from_start_to_top_GPa": -0.18, "estimated_change_at_a_relaxed_volume_eV": {"barrier": 0.0}}}], "run_times": ["r²SCAN relaxations and elastic bands in our DFT code, for a hop into a vacancy, 3 runs (99 atoms): 30 to 74 s each on one H200.", "searches for lower electronic states, and single points in r²SCAN, PBEsol and RPBE, in our DFT code, 6 runs (99 to 100 atoms): 44 to 164 s each on one H200.", "a search for paths on the learned potential PET-MAD-S 1.6, 4 runs (99 atoms): 167 to 641 s each on 4 vCPUs (AMD EPYC, Intel Xeon).", "r²SCAN relaxations and elastic bands in our DFT code, for a hop into a vacancy, 5 runs (99 atoms): 30 to 48 s each on one H100.", "searches for lower electronic states, and single points in r²SCAN, PBEsol and RPBE, in our DFT code, 9 runs (99 to 100 atoms): 46 to 162 s each on one H100.", "r²SCAN relaxations in our DFT code, of a guest on the host's site, 4 runs (100 atoms): 297 to 671 s each on 8 vCPUs (AMD EPYC, Intel Xeon).", "r²SCAN relaxation of an element's crystal in our DFT code, 2 runs (1 to 2 atoms): 7 to 12 s each on 8 vCPUs (AMD EPYC).", "PBEsol relaxation of an element's crystal in our DFT code, 2 runs (1 to 2 atoms): 7 to 9 s each on 8 vCPUs (AMD EPYC).", "RPBE relaxation of an element's crystal in our DFT code, 2 runs (1 to 2 atoms): 7 to 8 s each on 8 vCPUs (AMD EPYC)."]}